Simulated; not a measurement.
{"formula": "VPt8Zn2", "space_group": "C2/m", "property": "plasma frequency and Fermi velocity", "method": {"name": "r²SCAN", "program": "The DFT code and BoltzTraP2 26.3.1", "known_error": "In our tests on 28 metals, its plasma frequencies missed the measured ones by 13% in the median and were mostly too high, most of all in the magnets Fe and FeSn, at 1.7 and 2.6 times the measured."}, "notes": ["The sums over the Fermi surface are at 300 K, without spin–orbit coupling. The plasma frequency is Drude's, unscreened. All electrons are taken to have one mean free path λ, which isn't calculated. Correlations that make electrons heavier are left out.", "These are the figures of the magnetic order that is given, and can change much with that order.", "The remaining notes are on the crystal's structure and ground state.", "r²SCAN can give a metal moments that are too large, or that the real one lacks, and can choose the wrong order."], "caution": "Some of these results are doubtful; see the notes after them.", "values": {"plasma_frequency_eV": 2.27, "rms_fermi_velocity_1e5_m_per_s": 1.84, "resistivity_times_mean_free_path_1e-16_ohm_m2": 20.5, "lowest_plasma_frequency_eV": 2.2, "highest_plasma_frequency_eV": 2.39, "resistivity_times_mean_free_path_along_best_axis_1e-16_ohm_m2": 19.1, "resistivity_times_mean_free_path_along_worst_axis_1e-16_ohm_m2": 22.5}, "structure": {"cell": {"a": 13.959, "b": 3.929, "c": 6.19, "beta": 106.66}, "sites": [["V", "2a", 0, 0, 0], ["Pt", "4i", 0.096, 0, 0.4484], ["Pt", "4i", 0.1802, 0, 0.9216], ["Pt", "4i", 0.3635, 0, 0.8162], ["Pt", "4i", 0.4536, 0, 0.2744], ["Zn", "4i", 0.2761, 0, 0.3609]], "relaxed_in": "r²SCAN", "starting_structure": "a calculated one from the Alexandria database"}, "ground_state": {"method": "r²SCAN", "program": "dft", "energy_above_hull_meV_per_atom": 78, "magnetic_order": "antiferromagnetic"}, "notes_on_the_results": {"notes": ["The plasma frequency is 2.39 eV at 17° from c, 2.22 along b and 2.20 at 17° from the normal to the bc plane, with a root mean square of 2.27. On their own k-mesh, these sums have 0.86 states per eV and atom at the Fermi level.", "The resistivity times λ is 19.1 × 10⁻¹⁶ Ω m² at 11° from c, 20.1 along b and 22.5 at 11° from the normal to the bc plane, with a harmonic mean of 20.5.", "These figures aren't quite converged: between the two densest k-meshes that were used, the lowest, the middle and the highest plasma frequency differ by 0.09, 0.07 and 0.09 eV, and their root mean square by 4%.", "A check of the slopes at some points suggests that the interpolation makes the plasma frequency about 5% too low."]}, "run_times": {"this_property": ["r²SCAN single point with band energies, 49 runs (22 atoms, 336 k-points, spin-polarised): from 1.8 min (bands at 303 k-points) to 6.7 min (bands at 308 k-points) on 16 vCPUs, summing to 3.1 h.", "BoltzTraP2, band interpolation and Boltzmann transport, 4 runs (22 atoms, 24 bands): from 4 s (128 irreducible k-points) to 59 s (2,722 irreducible k-points) on 4 vCPUs (Intel Xeon), summing to 78 s.", "BoltzTraP2, band interpolation and Boltzmann transport (22 atoms, 24 bands, 8,005 irreducible k-points): 2.4 min on 32 vCPUs (Intel Xeon).", "Together these used 52 vCPU-hours."]}}